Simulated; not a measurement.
{"formula": "Tl3BiPu2Te6", "space_group": "C2/m", "property": "magnetic ordering temperature, exchange couplings and magnons", "method": {"name": "r²SCAN linear response, with a classical Monte Carlo", "program": "The DFT code and UppASD 6.0.2", "known_error": "Our tests had too few crystals with such spins to give its error."}, "notes": ["The spins are turned slightly, with all the electrons free to relax, and the energy is mapped on E = −Σ J e·e over pairs of unit vectors, so a positive J favours parallel spins.", "The response is on a k-mesh of 45 points, with 252 empty bands and a smearing of 0.05 eV.", "The Curie–Weiss temperature is much rougher than an ordering temperature, and can have the wrong sign where couplings compete.", "With the same couplings, quantum spins S would have mean-field and Curie–Weiss temperatures (S + 1)/S times as large as these classical ones.", "The remaining notes are on the crystal's structure and ground state.", "A partly filled 5f shell has several states in r²SCAN, and a calculation can end in one that is up to 0.1 eV per atom above the lowest, with another gap and another ranking of the magnetic orders.", "The ground state's band edges weren't searched for again with spin–orbit coupling, so its gap with that may be too wide. The ground state's two gaps alone don't show whether spin–orbit coupling has inverted the bands.", "With moments on an open 5f shell, the gap in r²SCAN+rVV10 was typically one to two thirds of HSE06's in our tests, both without spin–orbit coupling, which may narrow them.", "With spin–orbit coupling a gap in r²SCAN+rVV10 is usually too narrow, unless the bands are inverted, so it needn't be nearer the real one than the gap without.", "r²SCAN+rVV10 can choose the wrong magnetic order, or give one to a crystal that really has none."], "caution": "Some of these results are doubtful; see the notes after them.", "structure": {"cell": {"a": 7.796, "b": 13.731, "c": 8.369, "beta": 108.63}, "sites": [["Tl", "2a", 0, 0, 0], ["Tl", "4g", 0, 0.3313, 0], ["Bi", "2d", 0, 0.5, 0.5], ["Pu", "4h", 0, 0.1661, 0.5], ["Te", "4i", 0.2394, 0, 0.7223], ["Te", "8j", 0.2401, 0.3337, 0.7197]], "relaxed_in": "r²SCAN+rVV10", "starting_structure": "a calculated one from the Alexandria database"}, "values": {"neel_temperature_K": null}, "ground_state": {"method": "r²SCAN+rVV10", "program": "dft", "energy_above_hull_meV_per_atom": 6, "magnetic_order": "antiferromagnetic"}, "notes_on_the_results": {"notes": ["Because of the f moments of Pu, none of the figures below is given as a value.", "In this calculation it is an insulator. Its spins are Pu 5.01 μB, with what they induce around them. Spin–orbit coupling is left out, and the functional describes the f moments of Pu badly, so what follows may be far from the truth.", "The chief couplings in meV, each with the first atom's number of such neighbours and how their spins lie: Pu–Pu +0.81 (2 at 4.53 Å, parallel), −2.84 (1 at 4.56 Å, opposed), −0.08 (2 at 8.35 Å, opposed), −0.09 (2 at 8.37 Å, opposed), −0.14 (2 at 9.03 Å, opposed). They are chosen by strength, number and nearness, and the strongest left out is Pu–Pu −0.73 (2 at 13.13 Å, opposed).", "All of one atom's couplings add up to: Pu +5.20 meV. In such a sum each counts as positive where it favours this order. The model fades them out between 7 and 14 Å, and each sum is of the faded ones, though the chief couplings are given whole. In the model, parallel spins lie 3.5 meV per spin above this order, with the structure held.", "In the model this order is stable against every small turn, so no spiral, canting or other order lies lower.", "In a classical Monte Carlo (UppASD) it orders at 11 K, against 20 K in mean field. The Curie–Weiss temperature is −7.3 K for these classical spins.", "Magnons, by UppASD's linear spin-wave theory without anisotropy: their band is 2.4 meV wide, and long waves travel at 0.91 km/s in the fastest direction and 0.51 in the slowest.", "In our tests this response put near neighbours' couplings up to about 4 meV too far in favour of the order that it started from. With couplings as weak as these, that can decide whether the order is stable, and raise its temperature and its magnons' energies and speeds.", "The remaining notes are on the crystal's structure and ground state.", "The ground state's moments on plutonium are the spins alone, without the orbital moments that spin–orbit coupling brings. The real moments on plutonium, and their order, may be quite different, or they may vanish.", "Against the structure on which the magnetic orders were first compared, the lowest one's relaxation strains the crystal by up to 2.4%."]}, "run_times": {"this_property": ["r²SCAN single point (24 atoms, 24 k-points, spin-polarised, light settings): 45 s on 16 vCPUs (Intel Xeon).", "r²SCAN single point with exchange couplings (24 atoms, 45 k-points, spin-polarised): 16 min on 32 vCPUs (Intel Xeon).", "UppASD, classical Heisenberg Monte Carlo temperature scan with the model's ground state and spin waves (4 spins and 120 couplings per cell, supercells of some thousands of spins): 18 s on 16 vCPUs (AMD EPYC).", "Together these used 8.7 vCPU-hours."]}}